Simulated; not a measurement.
{"formula": "AgGa5Se4S4", "space_group": "P-42m", "property": "phonon spectrum", "method": {"name": "harmonic phonons by finite displacements in r²SCAN", "program": "The DFT code for the forces and phonopy 4.13 for the interpolation, with our own scripts for the force constants and sums", "known_error": "In our tests of r²SCAN on insulators without moments, the highest optical frequency at Γ, without any longitudinal shift, was typically 1.3% from the measured one (91 crystals) and the entropy at 298 K 1.2% (62), with nine in ten within about 6 and 4%, but one soft polar mode was 30% too low."}, "notes": ["The force constants are from frozen waves at 6 distinct wavevectors, on a superlattice that is at least 10 Å across.", "The LO–TO splitting is from Born charges and ε∞ found by perturbation theory with r²SCAN.", "The optical frequencies at Γ are without the shift of the longitudinal modes.", "The sums over the modes are given whether or not the crystal survives to each temperature, and leave out anharmonicity and thermal expansion.", "An instability between the calculated wavevectors could be missed, as could a weak one to a uniform strain.", "The Debye temperature is that of a Debye spectrum with the same mean frequency, and can lie far from the usual one, which rests on the sound waves.", "The dispersion's lines are in the reciprocal axes of the conventional cell, and run from Γ up to the wave that doubles the primitive cell. A point with * is interpolated, which is least sure for the lowest branches, and can make a real mode imaginary. At ζ = 0 the longitudinal modes have their shift for that direction.", "The remaining notes are on the crystal's structure and ground state.", "r²SCAN puts Cu's and Ag's filled d levels too high, so such a compound's gap is typically 0.6 to 1.1 eV too narrow, and can close."], "structure": {"cell": {"a": 5.365, "c": 11.431}, "sites": [["Ag", "1a", 0, 0, 0], ["Ga", "1b", 0.5, 0.5, 0.5], ["Ga", "4m", 0, 0.5, 0.2694], ["Se", "4n", 0.2672, 0.2672, 0.146], ["S", "4n", 0.243, 0.243, 0.606]], "relaxed_in": "r²SCAN", "starting_structure": "a calculated one, made by putting other elements into a structure from the Materials Project or the Crystallography Open Database and relaxing it with the learned potential PET-OMat"}, "values": {"has_imaginary_modes": false, "highest_frequency_cm-1": 369, "optical_frequencies_at_gamma_cm-1": [41, 41, 64, 64, 71, 81, 89, 93, 93, 96, 109, 109, 138, 138, 148, 149, 149, 152, 166, 227, 237, 243, 246, 254, 254, 259, 259, 262, 262, 281, 284, 284, 286, 291, 317, 336, 336, 343, 361], "highest_longitudinal_frequency_at_gamma_cm-1": 369, "frequencies_at_zone_boundary_cm-1": {"Z": [21, 21, 37, 37, 41, 54, 62, 62, 85, 92, 94, 94, 94, 109, 109, 138, 138, 146, 149, 149, 157, 170, 226, 237, 244, 245, 254, 254, 258, 258, 264, 264, 282, 284, 284, 285, 298, 317, 336, 336, 361, 369], "M": [33, 33, 46, 52, 55, 55, 61, 71, 77, 87, 89, 89, 110, 110, 110, 125, 135, 135, 140, 150, 186, 193, 229, 229, 245, 245, 256, 257, 258, 260, 264, 269, 273, 274, 284, 284, 324, 324, 332, 337, 339, 339], "A": [33, 33, 49, 50, 59, 59, 62, 71, 77, 87, 87, 88, 108, 110, 110, 126, 132, 135, 135, 166, 175, 196, 230, 230, 243, 243, 256, 257, 258, 259, 263, 266, 274, 275, 286, 286, 324, 324, 334, 336, 339, 339], "R": [46, 49, 50, 55, 68, 69, 83, 84, 94, 99, 104, 106, 109, 114, 119, 122, 125, 141, 144, 153, 162, 167, 221, 222, 226, 226, 262, 263, 265, 268, 271, 271, 273, 274, 281, 292, 305, 324, 328, 344, 349, 349], "X": [47, 48, 48, 56, 68, 72, 82, 83, 91, 100, 104, 106, 107, 114, 119, 119, 127, 144, 145, 155, 161, 165, 221, 221, 225, 228, 261, 264, 266, 267, 268, 270, 278, 278, 279, 287, 305, 324, 329, 344, 348, 351]}, "dispersion_cm-1": {"(ζ, 0, 0)": {"ζ = 0": [0, 0, 0, 41, 41, 63, 64, 71, 81, 89, 93, 95, 96, 109, 109, 138, 139, 148, 149, 152, 153, 166, 227, 237, 243, 246, 254, 254, 259, 259, 262, 276, 281, 284, 286, 291, 307, 317, 336, 343, 350, 361], "ζ = 1/4*": [31, 38, 43, 58, 59, 62, 75, 82, 84, 87, 90, 100, 103, 112, 115, 129, 134, 144, 146, 155, 158, 166, 225, 230, 232, 232, 260, 260, 264, 265, 266, 273, 280, 282, 285, 285, 306, 323, 329, 346, 350, 353], "ζ = 1/2": [47, 48, 48, 56, 68, 72, 82, 83, 91, 100, 104, 106, 107, 114, 119, 119, 127, 144, 145, 155, 161, 165, 221, 221, 225, 228, 261, 264, 266, 267, 268, 270, 278, 278, 279, 287, 305, 324, 329, 344, 348, 351]}, "(ζ, ζ, 0)": {"ζ = 0": [0, 0, 0, 41, 41, 63, 64, 71, 81, 89, 93, 95, 96, 109, 109, 138, 139, 148, 149, 152, 153, 166, 227, 237, 243, 246, 254, 254, 259, 259, 262, 276, 281, 284, 286, 291, 307, 317, 336, 343, 350, 361], "ζ = 1/4*": [33, 44, 49, 53, 61, 67, 67, 75, 88, 93, 96, 98, 106, 114, 118, 121, 131, 139, 141, 152, 172, 174, 222, 226, 234, 234, 258, 261, 264, 267, 268, 274, 276, 278, 282, 284, 312, 322, 335, 338, 347, 351], "ζ = 1/2": [33, 33, 46, 52, 55, 55, 61, 71, 77, 87, 89, 89, 110, 110, 110, 125, 135, 135, 140, 150, 186, 193, 229, 229, 245, 245, 256, 257, 258, 260, 264, 269, 273, 274, 284, 284, 324, 324, 332, 337, 339, 339]}, "(0, 0, ζ)": {"ζ = 0": [0, 0, 0, 41, 41, 63, 63, 74, 81, 89, 93, 93, 96, 109, 109, 138, 138, 148, 149, 149, 155, 167, 227, 237, 243, 246, 254, 254, 259, 259, 262, 262, 281, 284, 284, 286, 298, 317, 336, 336, 361, 369], "ζ = 1/4*": [14, 14, 24, 39, 39, 63, 63, 66, 84, 90, 94, 94, 95, 109, 109, 138, 138, 147, 149, 149, 156, 168, 227, 237, 243, 246, 254, 254, 258, 258, 263, 263, 281, 284, 284, 285, 298, 317, 336, 336, 361, 369], "ζ = 1/2": [21, 21, 37, 37, 41, 54, 62, 62, 85, 92, 94, 94, 94, 109, 109, 138, 138, 146, 149, 149, 157, 170, 226, 237, 244, 245, 254, 254, 258, 258, 264, 264, 282, 284, 284, 285, 298, 317, 336, 336, 361, 369]}}, "density_of_states": {"bin_width_cm-1": 20, "percent_of_modes": [0, 3, 8, 7, 10, 8, 6, 6, 4, 1, 0, 9, 3, 16, 5, 2, 6, 6, 0]}, "mean_frequency_cm-1": 186, "mean_frequency_by_element_cm-1": {"Ag": 79, "Ga": 176, "Se": 153, "S": 259}, "debye_temperature_of_the_mean_frequency_K": 357, "widest_gap_cm-1": 25, "branch_groups": [{"branches": 22, "range_cm-1": [0, 196], "kinetic_energy_percent": {"Ga": 39, "Se": 36, "Ag": 14, "S": 11}}, {"branches": 4, "range_cm-1": [221, 246], "kinetic_energy_percent": {"Se": 47, "S": 34, "Ga": 19}}, {"branches": 16, "range_cm-1": [254, 369], "kinetic_energy_percent": {"S": 52, "Ga": 35, "Se": 13}}], "zero_point_energy_meV_per_atom": 34.6, "vibrational_free_energy_meV_per_atom": {"50 K": 34, "100 K": 30, "200 K": 10, "298 K": -19, "600 K": -152, "1000 K": -388}, "vibrational_entropy_J_per_K_mol_atoms": {"50 K": 4.5, "100 K": 12.0, "200 K": 24.5, "298 K": 33.3, "600 K": 50.0, "1000 K": 62.6}, "isochoric_heat_capacity_J_per_K_mol_atoms": {"50 K": 7.4, "100 K": 14.5, "200 K": 21.0, "298 K": 23.0, "600 K": 24.4, "1000 K": 24.8}, "isochoric_specific_heat_at_298_K_J_per_g_K": 0.357, "mean_on_site_force_constant_N_per_m": {"Ag": 55, "Ga": 164, "Se": 138, "S": 140}, "rms_displacement_along_one_axis_at_298_K_Å": {"Ag": 0.158, "Ga": 0.103, "Se": 0.111, "S": 0.099}, "rms_displacement_along_one_axis_at_0_K_Å": {"Ag": 0.052, "Ga": 0.044, "Se": 0.045, "S": 0.051}, "rms_displacement_by_axis_at_298_K_Å": {"Ag": {"c": 0.131, "perpendicular to c": 0.17}, "Ga": {"c": 0.109, "perpendicular to c": 0.1}, "Se": {"c": 0.108, "perpendicular to c": 0.113}, "S": {"c": 0.102, "perpendicular to c": 0.098}}}, "ground_state": {"method": "r²SCAN", "program": "dft", "energy_above_hull_meV_per_atom": 13, "magnetic_order": "none"}, "notes_on_the_results": {"notes": ["The zone's boundary is listed only where a wave doubles the cell. The softest mode there has 36% of its kinetic energy on Ga, 33% on Se, 17% on Ag and 13% on S, and moves the atoms mostly perpendicular to c. Ag moves furthest."]}, "run_times": {"this_property": ["r²SCAN single point (14 atoms, 256 k-points): 55 s on 4 vCPUs (AMD EPYC).", "r²SCAN single point, 57 runs: from 18 s (14 atoms, 256 k-points) to 92 s (28 atoms, 128 k-points) on 16 vCPUs (AMD EPYC), summing to 56 min.", "r²SCAN DFPT permittivity and Born charges with their ground state (14 atoms, 64 k-points, further k-points of its own for the field's response): 53 s on 16 vCPUs (AMD EPYC).", "phonopy, phonon spectrum and thermal properties from given force constants (14 atoms): 2 s on 4 vCPUs (AMD EPYC).", "phonopy, phonon density of states from given force constants (14 atoms): 2 s on 4 vCPUs (AMD EPYC).", "phonopy, phonon dispersion from given force constants (14 atoms): 2 s on 4 vCPUs (AMD EPYC).", "Together these used 15 vCPU-hours."]}}